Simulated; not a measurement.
{"material": "amorphous SiO₂/largely crystalline HfO₂ with an oxide layer of 75% Dy and 25% La", "family": "dipole layers between amorphous silica and largely crystalline hafnia", "design": {"dopant": "La", "codopant": "Dy", "share": 75}, "added_cations_1e14_per_cm2": {"Dy": 5.44, "La": 1.81}, "method": "Learned potentials made this structure. NEP89 quenched the two films, and PET-MAD relaxed them, and then, with every mass set to 25 u, melted the middle of the stack at 5000 K, held it at 3200 K for 4.5 ps, cooled it to 1400 K in 9 ps and then to 100 K, and relaxed it. r²SCAN in our DFT code at 500 eV (PAW, Γ point, dipole correction) then relaxed it for up to 12 steps, towards 0.12 eV/Å. Atoms tagged 0 stayed where the potentials put them, and those tagged 2 moved as one body. The undoped stacks' and crystalline oxides' values were calculated beforehand in our DFT code, with the same PAW files. A threshold shift is the vacuum step of a blank, which is the same stack with a layer of HfO₂, less this stack's. The learned potential is poor for open 4f shells, so it melted Y in place of Dy, and only the DFT relaxation tells the two apart. There Dy is trivalent, with its 4f electrons held in the core, so their levels are left out of the gap.", "check_against_measurements": "This method missed its check: for six elements, differences between mean shifts were 0.32 V off, where 0.25 was allowed and predicting no change gives 0.44. That supports a large change's direction, and not its size. The other quantities are unchecked. Measured with Dy alone, in other stacks: about −0.25 V from a 1 nm cap, of which an unknown share reached the interface (Van Elshocht et al., Journal of Vacuum Science and Technology B 27, 209, 2009).", "limits": "There is no silicon channel, gate metal or fixed charge, and the layer was put at the interface by hand. The potentials have no explicit long-range electrostatics. PET-MAD's energies favour large dipoles more than r²SCAN's do, so it probably exaggerates differences between layers. The slab's free faces can set its gap. The melt's height is fixed by an assumed volume for each oxide, which the added thickness mostly repeats.", "note": "This is one small glass. Its step scatters from glass to glass by 0.6 to 1.2 V, depending on the layer, so only the mean of many is a prediction. A state's shares are as our DFT code divides it among the atoms, and another division would give other shares.", "caution": "Some of these results are doubtful; see the notes after them.", "zero_of_the_shifts": "The blank only adds HfO₂ to HfO₂, which should shift nothing, yet its vacuum step lies 0.26 ± 0.05 V from that of the stack with no layer, for an unknown cause. So the zero of these shifts is unsure by about that much, and those from the blank were mostly more negative than the measured ones.", "threshold_shift_of_all_cells_V": {"mean": -0.403, "standard_error": 0.076, "cells": 128, "mean_from_the_stack_with_no_layer": -0.138}, "r2SCAN": {"vacuum_step_hafnia_less_silica_eV": -1.749, "slab_gap_eV": 4.133, "highest_filled_state_shares": {"O": 0.96, "Si": 0.04, "Hf": 0.0, "Dy": 0.0, "La": 0.0}, "lowest_empty_state_shares": {"O": 0.36, "Si": 0.01, "Hf": 0.19, "Dy": 0.22, "La": 0.22}, "threshold_shift_V": 0.105, "largest_force_left_eV_per_angstrom": 0.193, "dopants": {"Dy": {"effective_coordination_number": 5.25, "oxygen_bond_angstrom": 2.284, "share_of_its_oxygens_on_Si": 0.24, "share_of_its_oxygens_on_Hf": 0.8}, "La": {"effective_coordination_number": 5.22, "oxygen_bond_angstrom": 2.408, "share_of_its_oxygens_on_Si": 0.27, "share_of_its_oxygens_on_Hf": 0.82}}, "Si_O_Si_bridges": 44, "oxygens_on_one_Si": 9, "O_O_bonds": 0}, "structure_from_the_learned_potentials": {"cell_angstrom": [10.5, 10.5, 29.0], "elements": "O Si Si O O Si Si O O Si O O Si O O O O O Si O O O O O O O O O Si O O Si O O O Si Si O O O Si O O O Si O O Si O O Si Si Si O Si O O O O Si O O Si Si Si O Si Si O O O O O O Hf O Hf Hf O O O O Hf Hf O Hf O O O O O O Hf Hf O O Hf Hf O O Hf O O Hf Hf O O O O Hf Hf O O Hf O O Hf O O O O O Hf O O Hf O Hf O Hf O O O O Hf O O O Hf O O O O Hf O Dy O Dy O O O O Dy Dy La O O Dy O La O O Dy O", "tags": "01110100000101101000111101010101000000001111011110100011100101011101100111221122212122111222121122112212222111121121112212121211122222121122112111111111111111111111", "positions_angstrom": [[0.079, 10.281, 7.704], [9.579, 1.986, 13.322], [6.702, 5.848, 10.912], [0.712, 3.453, 9.814], [1.404, 2.57, 7.5], [7.03, 3.221, 9.176], [5.028, 10.358, 7.068], [2.867, 2.865, 5.39], [10.083, 4.404, 7.724], [9.795, 4.608, 6.112], [2.537, 8.238, 8.472], [8.571, 3.083, 9.621], [1.362, 2.436, 5.879], [8.893, 8.288, 11.902], [4.536, 0.334, 11.115], [9.0, 10.304, 5.545], [7.553, 6.985, 10.112], [5.268, 10.115, 8.647], [1.043, 3.939, 8.3], [8.203, 4.44, 5.761], [8.592, 9.279, 9.339], [5.297, 6.391, 11.454], [4.409, 4.334, 13.697], [0.294, 8.386, 10.2], [4.459, 1.349, 6.765], [0.908, 9.209, 12.555], [0.972, 0.906, 5.488], [4.113, 8.318, 10.433], [0.024, 10.211, 6.066], [4.081, 2.908, 11.487], [4.045, 9.175, 6.535], [5.261, 1.796, 11.302], [6.815, 3.069, 7.544], [0.403, 8.743, 5.545], [2.076, 5.134, 7.905], [9.358, 0.05, 8.756], [3.682, 5.298, 8.127], [0.218, 3.483, 5.352], [10.279, 6.094, 5.662], [7.656, 1.917, 5.425], [3.725, 6.709, 10.791], [2.014, 4.281, 12.548], [7.492, 5.492, 12.337], [3.235, 2.058, 13.793], [0.621, 7.326, 6.285], [4.036, 5.485, 9.67], [8.738, 0.635, 13.012], [5.089, 9.572, 10.197], [6.548, 9.287, 10.895], [2.228, 7.192, 6.075], [0.068, 8.12, 11.776], [4.264, 2.882, 6.236], [7.805, 0.562, 6.29], [8.265, 0.832, 7.835], [9.924, 2.568, 10.322], [6.128, 2.102, 9.966], [6.601, 4.627, 9.853], [6.435, 10.212, 6.286], [4.238, 3.925, 7.493], [1.77, 5.878, 12.874], [4.31, 6.599, 7.373], [2.007, 6.612, 10.212], [3.308, 7.849, 7.084], [3.36, 3.411, 12.867], [1.238, 7.579, 9.164], [9.982, 0.987, 9.923], [7.058, 3.302, 5.973], [7.911, 8.485, 10.55], [3.068, 6.701, 12.36], [5.545, 3.432, 5.356], [0.199, 7.421, 7.87], [9.891, 2.75, 11.92], [1.771, 5.945, 14.518], [6.12, 6.415, 15.103], [4.146, 3.889, 22.122], [0.264, 3.892, 23.597], [7.954, 10.432, 17.878], [1.269, 7.506, 15.752], [5.562, 5.644, 21.64], [3.032, 5.638, 21.834], [2.706, 0.387, 23.645], [6.922, 7.144, 19.467], [6.81, 2.138, 23.223], [9.064, 7.339, 17.517], [8.283, 5.639, 21.835], [6.811, 9.137, 23.223], [8.415, 5.465, 17.797], [6.56, 3.892, 18.98], [4.736, 9.256, 17.829], [7.955, 7.387, 23.647], [5.515, 3.892, 23.595], [5.559, 2.142, 21.637], [3.035, 3.526, 18.281], [1.561, 9.136, 23.224], [3.338, 7.693, 15.721], [9.218, 3.947, 20.058], [1.561, 5.638, 23.225], [4.148, 7.389, 22.124], [9.744, 0.54, 19.918], [4.408, 1.884, 17.818], [1.561, 2.138, 23.223], [0.265, 0.391, 23.596], [1.757, 1.644, 18.515], [9.398, 3.889, 22.123], [9.397, 7.39, 22.123], [0.264, 7.393, 23.599], [0.31, 2.142, 21.639], [8.559, 2.935, 14.254], [7.371, 8.6, 17.207], [7.183, 0.46, 14.222], [3.24, 0.085, 18.239], [3.033, 9.138, 21.835], [6.039, 3.054, 15.571], [7.636, 5.313, 19.679], [7.956, 0.387, 23.646], [0.708, 7.072, 17.616], [5.661, 8.643, 19.552], [1.394, 4.187, 19.23], [2.706, 7.385, 23.647], [3.032, 2.14, 21.834], [8.198, 0.638, 15.93], [8.282, 9.139, 21.835], [4.282, 1.956, 15.659], [2.707, 3.888, 23.648], [1.972, 9.176, 18.933], [9.396, 0.389, 22.122], [7.008, 1.689, 18.002], [5.666, 2.013, 19.487], [9.662, 7.526, 19.777], [4.146, 0.389, 22.122], [5.514, 0.393, 23.596], [0.312, 5.643, 21.64], [8.283, 2.14, 21.833], [5.514, 7.392, 23.598], [0.136, 9.265, 19.557], [0.311, 9.142, 21.639], [2.825, 0.53, 16.227], [4.276, 0.426, 19.979], [6.811, 5.638, 23.224], [5.561, 9.142, 21.64], [6.858, 10.287, 19.549], [4.189, 3.482, 19.923], [7.957, 3.888, 23.647], [0.122, 2.575, 19.446], [5.224, 0.213, 15.009], [5.459, 8.55, 15.83], [3.382, 5.491, 17.834], [7.804, 3.318, 16.952], [9.697, 2.405, 17.683], [4.035, 7.482, 20.049], [0.455, 1.563, 14.091], [9.518, 7.156, 15.564], [6.598, 3.868, 13.567], [3.963, 5.524, 15.559], [2.379, 10.31, 13.669], [6.171, 1.852, 12.681], [0.98, 9.344, 15.269], [2.181, 6.436, 19.299], [3.099, 3.505, 16.208], [0.374, 0.905, 16.278], [0.344, 6.612, 12.43], [7.036, 9.002, 14.204], [7.948, 7.118, 13.945], [9.776, 9.49, 17.727]]}, "structure_after_r2SCAN": {"cell_angstrom": [10.5, 10.5, 29.0], "elements": "O Si Si O O Si Si O O Si O O Si O O O O O Si O O O O O O O O O Si O O Si O O O Si Si O O O Si O O O Si O O Si O O Si Si Si O Si O O O O Si O O Si Si Si O Si Si O O O O O O Hf O Hf Hf O O O O Hf Hf O Hf O O O O O O Hf Hf O O Hf Hf O O Hf O O Hf Hf O O O O Hf Hf O O Hf O O Hf O O O O O Hf O O Hf O Hf O Hf O O O O Hf O O O Hf O O O O Hf O Dy O Dy O O O O Dy Dy La O O Dy O La O O Dy O", "tags": "01110100000101101000111101010101000000001111011110100011100101011101100111221122212122111222121122112212222111121121112212121211122222121122112111111111111111111111", "positions_angstrom": [[0.079, 10.281, 7.704], [9.285, 2.458, 13.279], [6.66, 5.868, 10.812], [0.683, 3.435, 9.795], [1.404, 2.57, 7.5], [6.976, 3.225, 9.15], [5.028, 10.358, 7.068], [2.867, 2.865, 5.39], [10.083, 4.404, 7.724], [9.795, 4.608, 6.112], [2.537, 8.238, 8.472], [8.518, 3.092, 9.525], [1.362, 2.436, 5.879], [8.862, 8.32, 11.801], [4.469, 0.315, 11.085], [9.0, 10.304, 5.545], [7.38, 7.071, 9.994], [5.268, 10.115, 8.647], [1.043, 3.939, 8.3], [8.203, 4.44, 5.761], [8.573, 9.259, 9.272], [5.254, 6.271, 11.506], [4.035, 4.109, 13.581], [0.314, 8.475, 10.153], [4.459, 1.349, 6.765], [0.937, 9.069, 12.583], [0.972, 0.906, 5.488], [4.137, 8.278, 10.485], [0.024, 10.211, 6.066], [3.842, 2.87, 11.262], [4.045, 9.175, 6.535], [5.1, 1.832, 11.205], [6.815, 3.069, 7.544], [0.403, 8.743, 5.545], [2.076, 5.134, 7.905], [9.358, 0.05, 8.756], [3.682, 5.298, 8.127], [0.218, 3.483, 5.352], [10.279, 6.094, 5.662], [7.656, 1.917, 5.425], [3.682, 6.666, 10.807], [1.762, 4.223, 12.336], [7.534, 5.536, 12.159], [2.905, 1.844, 13.481], [0.621, 7.326, 6.285], [4.002, 5.482, 9.673], [8.593, 1.022, 12.936], [5.061, 9.571, 10.185], [6.535, 9.363, 10.894], [2.228, 7.192, 6.075], [0.045, 8.127, 11.703], [4.264, 2.882, 6.236], [7.805, 0.562, 6.29], [8.265, 0.832, 7.835], [9.843, 2.625, 10.291], [6.037, 2.128, 9.919], [6.537, 4.654, 9.763], [6.435, 10.212, 6.286], [4.238, 3.925, 7.493], [1.6, 5.803, 12.73], [4.31, 6.599, 7.373], [1.974, 6.63, 10.214], [3.308, 7.849, 7.084], [3.027, 3.243, 12.634], [1.232, 7.601, 9.15], [9.916, 1.015, 9.952], [7.058, 3.302, 5.973], [7.856, 8.525, 10.479], [2.996, 6.577, 12.361], [5.545, 3.432, 5.356], [0.199, 7.421, 7.87], [9.676, 3.056, 11.825], [1.56, 5.895, 14.375], [6.003, 6.346, 14.768], [4.009, 3.984, 21.741], [0.127, 3.987, 23.216], [7.935, 10.789, 17.669], [0.978, 7.515, 15.519], [5.424, 5.739, 21.258], [2.895, 5.734, 21.453], [2.569, 0.483, 23.264], [6.862, 7.268, 19.14], [6.673, 2.234, 22.842], [8.814, 7.508, 17.365], [8.146, 5.735, 21.453], [6.674, 9.233, 22.842], [8.218, 5.581, 17.477], [6.396, 3.95, 18.678], [4.565, 9.306, 17.498], [7.818, 7.483, 23.265], [5.378, 3.987, 23.213], [5.422, 2.237, 21.256], [2.811, 3.578, 17.945], [1.424, 9.232, 22.843], [3.234, 7.837, 15.221], [9.04, 4.023, 19.682], [1.423, 5.733, 22.844], [4.01, 7.485, 21.742], [9.539, 0.585, 19.566], [4.175, 1.967, 17.471], [1.423, 2.234, 22.841], [0.128, 0.487, 23.215], [1.539, 1.67, 18.182], [9.261, 3.984, 21.741], [9.26, 7.486, 21.742], [0.127, 7.489, 23.218], [0.173, 2.238, 21.258], [8.194, 3.387, 14.145], [7.199, 8.82, 17.088], [7.017, 0.455, 13.957], [3.087, 0.135, 17.894], [2.896, 9.233, 21.453], [5.728, 3.318, 15.401], [7.447, 5.376, 19.351], [7.819, 0.483, 23.264], [0.571, 7.17, 17.406], [5.61, 8.804, 19.17], [1.167, 4.24, 18.848], [2.568, 7.481, 23.266], [2.895, 2.236, 21.452], [8.011, 0.704, 15.62], [8.145, 9.235, 21.453], [4.07, 2.105, 15.297], [2.569, 3.984, 23.267], [1.899, 9.191, 18.648], [9.259, 0.485, 21.74], [6.702, 1.821, 17.505], [5.482, 2.098, 19.088], [9.504, 7.654, 19.448], [4.009, 0.485, 21.74], [5.377, 0.489, 23.214], [0.174, 5.739, 21.259], [8.146, 2.236, 21.452], [5.377, 7.488, 23.217], [0.046, 9.344, 19.177], [0.174, 9.238, 21.257], [2.72, 0.564, 15.904], [4.101, 0.511, 19.618], [6.674, 5.733, 22.843], [5.424, 9.238, 21.258], [6.676, 10.579, 19.239], [3.992, 3.595, 19.564], [7.819, 3.983, 23.266], [-0.074, 2.621, 19.101], [5.066, 0.228, 14.74], [5.418, 8.564, 15.603], [3.207, 5.566, 17.456], [7.624, 3.477, 16.546], [9.336, 2.22, 17.457], [3.997, 7.583, 19.665], [0.088, 2.299, 14.188], [9.373, 7.272, 15.381], [6.243, 4.155, 13.39], [3.732, 5.584, 15.261], [2.718, 9.858, 13.686], [5.942, 1.991, 12.604], [0.898, 9.38, 15.136], [2.118, 6.548, 18.975], [2.797, 3.521, 15.9], [0.278, 0.994, 15.893], [0.211, 6.574, 12.26], [6.948, 8.987, 13.976], [7.897, 7.097, 13.746], [9.654, 9.572, 17.402]]}, "notes_on_the_results": {"known_limit": "Where our DFT code holds a lanthanide's 4f shell in the core, it uses pslibrary's PAW files with an added f projector. That projector was set by agreement with VASP, so a repeat in VASP isn't wholly independent. "}, "run_times": ["melt and quench of 2 cells with the learned potential PET-MAD, 64 runs (164 atoms): 2,496 to 7,906 s each on 4 vCPUs (AMD EPYC, Intel Xeon).", "r²SCAN relaxation in our DFT code, 128 runs (164 atoms): 144 to 1,318 s each on 16 vCPUs (AMD EPYC, Intel Xeon).", "HSE06 single point in our DFT code, 4 runs (164 atoms): 440 to 667 s each on 16 vCPUs (AMD EPYC)."]}